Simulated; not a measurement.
{"formula": "LuScO3", "space_group": "Pnma", "property": "elastic stiffness", "method": {"name": "r²SCAN, from the stresses under strains of about 1% with the atoms relaxed, at 0 K", "program": "dft", "known_error": "In our tests of r²SCAN on semiconductors and insulators without moments, the bulk modulus was typically 6% from the measured one (167 crystals), and the shear modulus 4%, mostly too high (57)."}, "notes": ["The constants are the independent ones, in Voigt's notation, with x along a and y in the plane of a and b.", "The first three moduli are a polycrystal's, as Hill's means of Reuss's and Voigt's bounds, and they give the sound speeds and the Debye temperature. The hydrostatic bulk modulus is a single crystal's, in the limit of zero pressure. The minimum conductivity is Cahill's estimate of what vibrations alone would carry in the same solid fully disordered, at high temperature, and isn't the crystal's.", "An elastically stable crystal can still have unstable vibrations.", "The remaining notes are on the crystal's structure and ground state.", "The gap in r²SCAN is typically 20 to 30% too narrow, by our tests."], "values": {"bulk_modulus_GPa": 182, "shear_modulus_GPa": 88.6, "young_modulus_GPa": 229, "poisson_ratio": 0.29, "elastically_stable": true, "elastic_constants_GPa": {"C11": 383, "C12": 133, "C13": 126, "C22": 223, "C23": 119, "C33": 314, "C44": 79.9, "C55": 88.0, "C66": 104}, "density_g_per_cm3": 7.48, "hydrostatic_bulk_modulus_GPa": 177, "bulk_modulus_bounds_GPa": [177, 186], "shear_modulus_bounds_GPa": [86.7, 90.6], "universal_anisotropy_index": 0.28, "bulk_over_shear_modulus": 2.05, "young_moduli_along_x_y_z_GPa": [292, 156, 240], "linear_compressibilities_along_x_y_z_per_TPa": [1.04, 2.98, 1.64], "longitudinal_sound_speed_km_per_s": 6.33, "transverse_sound_speed_km_per_s": 3.44, "mean_sound_speed_km_per_s": 3.84, "debye_temperature_K": 501, "minimum_lattice_thermal_conductivity_W_per_m_K": 1.4}, "structure": {"cell": {"a": 5.647, "b": 7.896, "c": 5.338}, "sites": [["Lu", "4c", 0.0639, 0.25, 0.4772], ["Sc", "4a", 0, 0, 0], ["O", "4c", 0.4362, 0.25, 0.6392], ["O", "8d", 0.1922, 0.5729, 0.6887]], "relaxed_in": "r²SCAN", "starting_structure": "a calculated one from the Materials Project"}, "ground_state": {"method": "r²SCAN", "program": "dft", "energy_above_hull_meV_per_atom": 43, "magnetic_order": "none"}, "run_times": {"this_property": ["r²SCAN relaxation in a fixed cell for the elastic constants, 7 runs (20 atoms, 90 k-points): from 10 s (1 step) to 23 s (4 steps) on 16 vCPUs (AMD EPYC), summing to 1.9 min."]}}